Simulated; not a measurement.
{"property": "how strain changes a hop's barrier", "host": "diamond", "formula": "C", "defect": "an interstitial O", "symbol": "O_i", "method": "Plane-wave PAW DFT, in a supercell of 256 sites with one k-point away from Γ, Gaussian smearing of 0.01 eV and no symmetry, at 0 K and without vibrations, dispersion or spin–orbit coupling. The starts are the lowest form and the highest saddle of the lowest path for long-range travel that a search with elastic bands had found in r²SCAN, without strain and with an older build. r²SCAN relaxed the atoms to 0.005 eV/Å without strain, and to 0.01 at each strain of the series. The saddle, to twice those forces, came from a minimum-mode search that tested its curvature and order once but not its ends, and was mostly followed by relaxations across that mode and our own Newton steps along it. HSE06 and PBEsol each moved the atoms again, without strain. Each method has its own lattice and elastic constants, and its cutoff's middle is 570 eV in r²SCAN, 510 eV in HSE06 and 510 eV in PBEsol. Each relaxed cell was searched for lower electronic states. A strained one starts from the unstrained structure and magnetic order, so another form may come lower under strain. Dipoles come from the stress less the perfect supercell's, averaged over the defect's own symmetry.", "known_error": "This kind missed its check against measurements. The main methods missed five measured migration volumes, all small, by 93% of their mean size on average. Only one was in a host with a gap, germanium, where r²SCAN has the right sign but over twice the size. No saddle's anisotropy was checked. A migration volume can depend on the supercell's size, mostly in oxides and Ge. In r²SCAN a larger supercell changed 13 of 77 migration volumes by over 10% and 0.5 Å³, with a median of 19% among those. Ten of them were among the 32 in oxides, and two among the five in Ge.", "definitions": "Strain and stress are positive in tension. The conventional cell's a lies along x and its b in the plane of x and y, and tensors are listed as xx, yy, zz, yz, xz and xy. The elastic dipole is minus the formation energy's slope in the strain, with the atoms' chemical potentials fixed. The relaxation volume is that energy's slope in the pressure, where 1 Å³ is 6.24 meV/GPa. It's the crystal's change of volume at a fixed number of sites. An atom's listed neighbours are only its nearest, and may leave out bonds that are over about a tenth longer. The barrier is the saddle's energy over the lowest form's, which needn't lie beside it, and leaves out the defect's formation. The migration dipole is the saddle's less the mean over the lowest form's orientations, and a positive migration volume means that pressure raises the barrier. Under biaxial strain the crystal is a film on the named plane with a free face, and under uniaxial stress a bar along the named direction with free sides, both by linear elasticity. Slopes are for the printed orientation under each equivalent plane or direction. The series takes at each sign the one that lowers the energy most, as if the defect could turn, and does so for the form and the saddle separately, so it gives the easiest copy of this hop, which needn't be enough for long-range travel. The barrier's slopes hold only while a strain splits the lowest form's orientations by less than kT.", "notes": ["This charge needn't be the stable one at a given Fermi level."], "host_crystal": {"space_group": "Fd-3m", "a_b_c_Å": {"r²SCAN": [3.56, 3.56, 3.56], "HSE06": [3.546, 3.546, 3.546], "PBEsol": [3.554, 3.554, 3.554]}, "volume_per_atom_Å3": {"r²SCAN": 5.64, "HSE06": 5.57, "PBEsol": 5.61}, "bulk_modulus_GPa": {"r²SCAN": 451, "HSE06": 470, "PBEsol": 450}, "elastic_constants_in_r²SCAN_GPa": {"C11": 1114, "C12": 120, "C44": 588}, "band_gap_eV": {"r²SCAN": 4.36, "HSE06": 5.33, "PBEsol": 4.03}, "gap_under_pressure_meV_per_GPa": {"r²SCAN": 5.2, "HSE06": 5.3, "PBEsol": 5.0}}, "lowest_form": {"charge": 0, "net_spin_μB": 0, "structure_in_r²SCAN": {"point_group_within_0.04_Å": "2", "in_words": "One O lies between the sites, with 2 C at 1.27 Å. One C has 1 O at 1.27 Å and 3 C at 1.48 to 1.54 Å, and lies 0.42 Å from a site of C, which in the perfect crystal has 4 neighbours at a mean 1.54 Å. The host's other largest moves are C by 0.41 Å.", "nearest_atoms_Å": ["C 0.18 -0.50 0.34", "O -0.18 0.50 -0.34", "C -1.18 0.87 -1.03", "C -0.91 -1.21 1.06", "C 0.93 -1.26 -0.73", "C 0.98 0.55 1.14"]}, "Bader_charges_and_volumes_in_r²SCAN": "O -1.39 e and 6.6 Å³; C +0.61 e and 4.4 Å³", "elastic_dipole_eV": {"r²SCAN": [28.2, 28.2, 28.3, -20.2, 20.2, -17.8], "HSE06": [28.2, 28.2, 28.3, -20.3, 20.3, -17.9], "PBEsol": [27.3, 27.3, 27.4, -19.4, 19.4, -16.9]}, "relaxation_volume_Å3": {"r²SCAN": 10.0, "HSE06": 9.6, "PBEsol": 9.7}}, "saddle": {"charge": 0, "net_spin_μB": 0, "structure_in_r²SCAN": {"point_group_within_0.04_Å": "mm2", "in_words": "One O has 1 C at 1.28 Å and 2 C at 1.43 Å, and lies 0.67 Å from a site of C, which in the perfect crystal has 4 neighbours at a mean 1.54 Å. One C has 1 O at 1.28 Å and 2 C at 1.40 Å, and lies 0.61 Å from a site of C, which in the perfect crystal has 4 neighbours at a mean 1.54 Å.", "nearest_atoms_Å": ["C 0.00 0.00 -0.64", "O 0.00 0.00 0.64", "C -0.93 0.93 -1.13", "C 0.93 -0.93 -1.13", "C -0.95 -0.95 1.12", "C 0.95 0.95 1.12"]}, "Bader_charges_and_volumes_in_r²SCAN": "O -1.25 e and 6.4 Å³; C +0.25 e and 5.2 Å³", "elastic_dipole_eV": {"r²SCAN": [12.0, 12.0, 60.5, 0.0, 0.0, -1.9], "HSE06": [12.1, 12.1, 60.0, 0.0, 0.0, -2.5], "PBEsol": [12.0, 12.0, 58.0, 0.0, 0.0, -2.3]}, "relaxation_volume_Å3": {"r²SCAN": 10.0, "HSE06": 9.6, "PBEsol": 9.7}}, "hop": {"largest_moves_between_its_ends": "O by (0.3, 0.9, 0.0) Å", "barrier_eV": {"r²SCAN": 3.04, "HSE06": 3.11, "PBEsol": 2.88}, "migration_dipole_eV": {"r²SCAN": [-16.2, -16.2, 32.3, 0.0, 0.0, -1.9], "HSE06": [-16.1, -16.1, 31.8, 0.0, 0.0, -2.5], "PBEsol": [-15.3, -15.3, 30.7, 0.0, 0.0, -2.3]}, "migration_volume_Å3": {"r²SCAN": 0.0, "HSE06": -0.1, "PBEsol": 0.0}, "slopes_of_the_barrier": {"meV_per_%_of_biaxial_strain": {"(0 0 1)": {"r²SCAN": 393, "HSE06": 399, "PBEsol": 386}, "(0 1 0), (1 0 0)": {"r²SCAN": -196, "HSE06": -195, "PBEsol": -194}}, "meV_per_%_of_strain_under_uniaxial_stress": {"[1 1 0]": {"r²SCAN": 214, "HSE06": 223, "PBEsol": 215}, "[1 -1 0]": {"r²SCAN": 174, "HSE06": 172, "PBEsol": 167}, "[1 0 -1], [0 1 1], [1 0 1], [0 1 -1]": {"r²SCAN": -97, "HSE06": -97, "PBEsol": -96}}}, "classical_rates_with_an_assumed_prefactor_of_1e13_per_s": {"at_400_°C": {"log10_of_hops_per_s": {"r²SCAN": -9.8, "HSE06": -10.3, "PBEsol": -8.5}, "factor_at_1_GPa_of_pressure": {"r²SCAN": 1.0, "HSE06": 1.0, "PBEsol": 1.0}, "range_of_the_methods_in_decades": 1.7}, "at_1000_°C": {"log10_of_hops_per_s": {"r²SCAN": 1.0, "HSE06": 0.7, "PBEsol": 1.6}, "factor_at_1_GPa_of_pressure": {"r²SCAN": 1.0, "HSE06": 1.0, "PBEsol": 1.0}, "range_of_the_methods_in_decades": 0.9}}}, "agreement_of_the_methods": "Each of the defect's volumes and slopes has 3 methods. Of the 7 that aren't close to zero, they agree on every sign, and their range is a median 4% of the largest size.", "series_in_r²SCAN": {"hydrostatic_pressure": {"volume_change_%": [-1.5, 0.0, 1.5], "pressure_GPa": [6.98, 0.0, -6.57], "lowest_form": {"change_in_formation_energy_meV": [429, 0, -418], "mean_distance_from_O_to_its_2_nearest_C_Å": [1.263, 1.266, 1.269]}, "saddle": {"change_in_formation_energy_meV": [429, 0, -417], "mean_distance_from_O_to_its_3_nearest_C_Å": [1.373, 1.379, 1.384]}, "barrier_eV": [3.04, 3.04, 3.04]}, "biaxial_strain_on_(0 0 1)_unless_another_is_named": {"strain_%": [-2.0, -1.0, 0.0, 1.0, 2.0], "stress_GPa": [-26.09, -12.55, 0.0, 11.63, 22.39], "volume_change_per_unit_strain": 1.78, "lowest_form": {"plane": ["(0 0 1)", "(0 0 1)", null, "(0 1 0)", "(0 1 0)"], "change_in_formation_energy_meV": [1039, 511, 0, -496, -977], "mean_distance_from_O_to_its_2_nearest_C_Å": [1.258, 1.262, 1.266, 1.269, 1.273]}, "saddle": {"plane": ["(0 0 1)", "(0 0 1)", null, "(0 1 0)", "(0 1 0)"], "change_in_formation_energy_meV": [224, 111, 0, -689, -1359], "mean_distance_from_O_to_its_3_nearest_C_Å": [1.363, 1.371, 1.379, 1.385, 1.392]}, "barrier_eV": [2.225, 2.64, 3.04, 2.847, 2.659]}, "uniaxial_stress_along_[1 1 0]_unless_another_is_named": {"strain_%": [-1.0, 0.0, 1.0], "stress_GPa": [-12.31, 0.0, 11.54], "volume_change_per_unit_strain": 0.88, "lowest_form": {"direction": ["[1 0 -1]", null, "[1 0 1]"], "change_in_formation_energy_meV": [41, 0, -447], "mean_distance_from_O_to_its_2_nearest_C_Å": [1.265, 1.266, 1.269]}, "saddle": {"direction": ["[1 1 0]", null, "[1 0 -1]"], "change_in_formation_energy_meV": [33, 0, -334], "mean_distance_from_O_to_its_3_nearest_C_Å": [1.371, 1.379, 1.393]}, "barrier_eV": [3.032, 3.04, 3.154]}}, "run_times": ["r²SCAN relaxation and search for lower states of the perfect supercell, in the DFT code (256 atoms): 198 s on 8 vCPUs (AMD EPYC).", "r²SCAN relaxation and search for lower states, in the DFT code (257 atoms): 145 s on 8 vCPUs (AMD EPYC).", "r²SCAN relaxations and searches for lower states under strain of the perfect supercell, in the DFT code, 6 runs (256 atoms): 145 to 320 s each on 8 vCPUs (AMD EPYC).", "r²SCAN relaxations and searches for lower states under strain, in the DFT code (257 atoms): 790 s on 8 vCPUs (AMD EPYC).", "r²SCAN saddle search and search for lower states, in the DFT code (257 atoms): 856 s on 8 vCPUs (AMD EPYC).", "r²SCAN saddle searches and searches for lower states under strain, in the DFT code (257 atoms): 1,180 s on 8 vCPUs (AMD EPYC).", "HSE06 relaxation and search for lower states of the perfect supercell, in the DFT code (256 atoms): 982 s on 8 vCPUs (AMD EPYC).", "HSE06 relaxation and search for lower states, in the DFT code (257 atoms): 34 s on one H200.", "HSE06 saddle search and search for lower states, in the DFT code (257 atoms): 27 s on one H200.", "PBEsol relaxation and search for lower states of the perfect supercell, in the DFT code (256 atoms): 54 s on 8 vCPUs (AMD EPYC).", "PBEsol relaxation and search for lower states, in the DFT code (257 atoms): 80 s on 8 vCPUs (AMD EPYC).", "PBEsol saddle search and search for lower states, in the DFT code (257 atoms): 70 s on 8 vCPUs (AMD EPYC)."]}